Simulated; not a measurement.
{"formula": "Ca3Al2Si3O12", "space_group": "Ia-3d", "property": "point defect", "of": {"defect": "Al on Si's site"}, "method": {"name": "DD-RSH-CAM supercell at one k-point, with the atoms held where r²SCAN left them after a search in PBEsol, and corrected for its size", "program": "VASP 6.6.1, with our DFT code for the band gap and the permittivities, and pydefect 0.10.1 for the correction"}, "notes": ["Charges from +1 to −1 were calculated, in a supercell of 80 atoms whose images lie 10.3 Å apart. There, at one mean-value k-point, away from Γ, VASP relaxed eleven defect structures with PBEsol, and then, with r²SCAN, the best at each charge that the defect held. A relaxation stops, often at its first step in the second functional, once it is predicted to gain under 4 meV more in the first or 8 meV in the second, and that gain is counted. One that runs out of steps may have up to 50 meV left. The size correction (after Kumagai and Oba) uses a static permittivity of 8.6.", "Only the nearest neighbours are listed, so longer bonds may be left out.", "In our tests on nine oxides of Zn, Cd or main-group metals, DD-RSH-CAM's gap was always wider than the measured one, by 0.7 eV on average. So this gap may be too wide, and levels may lie nearer one edge or both than is given.", "The remaining notes are on the crystal's structure and ground state.", "The gap in r²SCAN is typically 20 to 30% too narrow, by our tests."], "caution": "Some of these results are doubtful; see the notes after them.", "values": {"host_band_gap_eV": 9.18, "stable_charges": [0, -1], "further_charges_may_be_stable": true, "transition_levels": [{"charges": "0/-1", "above_valence_band_eV": 2.57, "below_conduction_band_eV": 6.61}]}, "structure": {"cell": {"a": 11.846}, "sites": [["Ca", "24c", 0.125, 0, 0.25], ["Al", "16a", 0, 0, 0], ["Si", "24d", 0.375, 0, 0.25], ["O", "96h", 0.0383, 0.0451, 0.6512]], "relaxed_in": "r²SCAN", "starting_structure": "a measured one from the Crystallography Open Database"}, "ground_state": {"method": "r²SCAN", "program": "our DFT code", "energy_above_hull_meV_per_atom": 0, "magnetic_order": "none"}, "notes_on_the_results": {"notes": ["VASP then ran DD-RSH-CAM on three of the defect's structures and on the perfect cell, with the atoms held. Those are the states that were stable in r²SCAN or might become so, and the hybrid hasn't tested any other charge. The valence-band top is the perfect cell's highest level, moved by r²SCAN's step from its k-point to the true top, and the gap of 9.2 eV is DD-RSH-CAM's by our DFT code. DD-RSH-CAM's share of exact exchange falls from 100% at short range to 33% at long range, which is the inverse of the crystal's electronic permittivity, and is half way between at 0.3 Å.", "As the Fermi level rises through the gap, the defect's charge goes from 0 to −1. (0/−1) lies 2.57 eV above the valence-band top and 6.61 eV below the conduction-band bottom. No positive state was found to be stable in the gap (but no starting structure put a second hole into the first one's distortion).", "Counting from the valence-band top, the study from r²SCAN's energies, in HSE06's gap of 7.1 eV, has (0/−1) at 1.74 eV. That puts (0/−1) 5.32 eV below HSE06's conduction-band bottom. That study's energy at a charge of 0 isn't plain r²SCAN's, whose self-interaction tends to spread a carrier. The trapped hole's energy is taken from its orbital, as calculated in the same structure without that carrier.", "At a charge of −1, it has 4 O at 1.76 Å, where Si had 4 O at 1.65 Å. At a charge of 0, with one unpaired electron and 83% of the atoms' spin on one O, it has 4 O at 1.74 to 1.84 Å, where Si had 4 O at 1.65 Å.", "At a charge of 0, DD-RSH-CAM leaves a force of 0.8 eV/Å, net of any in the perfect cell, on an atom, so that state might gain up to some tenths of an eV by relaxing. With self-interaction taken out, the study in r²SCAN traps a hole 1.74 eV from the valence-band top, at a charge of 0. Methods can differ by half an eV or more on such a carrier, even on one structure."], "on_the_method": {"known_error": "This sort of defect wasn't checked systematically, but donors' levels deeper than 0.1 eV were 0.4 eV from measured ones on average, and anion vacancies' 0.2 eV."}}, "run_times": {"this_property": ["Our DFT code, r²SCAN DFPT permittivity and Born charges with their ground state (80 atoms, 3×3×3 k-mesh, further k-points of its own for the field's response): 54 s on 16 vCPUs (AMD EPYC).", "Our DFT code, RPA@r²SCAN dielectric matrix at one q-point with its ground state (80 atoms, 1 k-point, 3,468 empty bands, 100 eV screening cutoff): 5.2 min on 16 vCPUs (Intel Xeon).", "Our DFT code, DD-RSH-CAM single point (80 atoms, 2×2×2 k-mesh): 4.4 min on 16 vCPUs (AMD EPYC).", "Our DFT code, r²SCAN single point (80 atoms, 3×3×3 k-mesh): 8 s on 16 vCPUs (AMD EPYC).", "Our DFT code, HSE06 single point (80 atoms, 2×2×2 k-mesh): 2.9 min on 16 vCPUs (AMD EPYC).", "Our DFT code, r²SCAN single point with band energies (80 atoms, 3×3×3 k-mesh, bands at 4 k-points): 12 s on 16 vCPUs (AMD EPYC).", "Our DFT code, r²SCAN DFPT Γ-point phonons, permittivity and Born charges with their ground state (80 atoms, 3×3×3 k-mesh, further k-points of its own for the field's response): 9.0 min on 16 vCPUs (Intel Xeon).", "pydefect, finite-size charge corrections, 17 runs: 2 to 4 s each on 4 vCPUs, summing to 43 s.", "Its runs, timed or not, include those on the perfect crystal, and the semilocal search for the defect's structures."]}}